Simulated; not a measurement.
{"formula": "MgZnSn2As4", "space_group": "I-4", "property": "Mössbauer parameters", "of": {"nucleus": "119Sn"}, "method": {"name": "r²SCAN+rVV10", "program": "dft", "known_error": "In our tests its isomer shifts missed 27 measured ones by 0.12 mm/s on average, and its splittings were typically a quarter off, and too large for tin(II)."}, "notes": ["The parameters are for atoms at rest. The splitting has the sign of eQVzz, for the excited nucleus's tabulated quadrupole moment Q of −132 mb (Stone, IAEA, INDC(NDS)-0833, 2021). A site's number counts its element's sites in the structure's order.", "The isomer shift is against CaSnO₃ or SnO₂, from the density at the nucleus by a straight line that is fitted to measured shifts. How well it ranks similar crystals hasn't been tested.", "Spin–orbit coupling is left out, which can move the gradients at and beside Sn. In our tests it moved some heavy elements' by next to nothing, and Bi's in Bi₂Se₃ by over half."], "caution": "The crystal's structure or ground state is in some doubt; see the notes after the results.", "values": {"sites": {"Sn1": {"isomer_shift_mm_per_s": 1.76, "quadrupole_splitting_mm_per_s": 0.08, "Vzz_1e21_V_per_m2": -0.95, "asymmetry": 0, "Vzz_axis": "along c"}, "Sn2": {"isomer_shift_mm_per_s": 1.78, "quadrupole_splitting_mm_per_s": -0.12, "Vzz_1e21_V_per_m2": 1.5, "asymmetry": 0, "Vzz_axis": "along c"}}, "mean_isomer_shift_mm_per_s": 1.77}, "structure": {"cell": {"a": 5.942, "c": 11.85}, "sites": [["Mg", "2a", 0, 0, 0], ["Zn", "2c", 0, 0.5, 0.25], ["Sn", "2b", 0, 0, 0.5], ["Sn", "2d", 0, 0.5, 0.75], ["As", "8g", 0.2375, 0.2592, 0.1288]], "relaxed_in": "r²SCAN+rVV10", "starting_structure": "a calculated one from the Open Quantum Materials Database"}, "ground_state": {"method": "r²SCAN+rVV10", "program": "dft", "energy_above_hull_meV_per_atom": 8, "magnetic_order": "none"}, "notes_on_the_results": {"notes": ["By Löwdin's projections, Sn1's valence shell holds 1.30 s and 2.23 p electrons, of which the p orbital along the axis of Vzz holds 0.74 electrons, and the two across it 0.74 each on average; Sn2's valence shell holds 1.30 s and 2.21 p electrons, of which the p orbital along the axis of Vzz holds 0.73 electrons, and the two across it 0.74 each on average. These counts move charge from anions to cations, so they compare only between sites with like neighbours, and to about 0.03 electron. So small an imbalance says little about the gradient. In a few test crystals an s electron was worth about +3.6 mm/s of shift, and a p electron −0.4.", "The remaining notes are on the crystal's structure and ground state.", "At its size, the gap in r²SCAN+rVV10 is typically 20 to 40% too narrow, by our tests, and can be under half the real one."]}, "run_times": {"this_property": ["r²SCAN+rVV10 single point with electric field gradients (8 atoms, 200 k-points): 13 s on 4 vCPUs (AMD EPYC).", "r²SCAN+rVV10 single point (8 atoms, 200 k-points): 15 s on 4 vCPUs (AMD EPYC).", "Together these used 1.9 vCPU-minutes."]}}